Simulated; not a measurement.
{"material": "amorphous Ge₂₄Se₄₀Te₃₆", "family": "selector and phase-change alloys", "design": {"base": "Ge", "second": "Te", "second_percent": 36, "third": "Se", "third_percent": 40, "fourth": null, "fourth_percent": 0}, "nominal_atomic_percent": {"Ge": 24.0, "Se": 40.0, "Te": 36.0}, "method": "One cell of this glass, which learned potentials quenched from the melt and DFT then relaxed. One cell's values scatter about the glass's. The melts were cooled under a load, which was chosen to bring six trial glasses near their measured densities. So fast a quench leaves more disorder than a real glass has, and the composition may really crystallise or unmix. VASP then calculated the cells in r²SCAN+rVV10 at one k-point, without spin. A cell counts as relaxed if no force is over 0.15 eV/Å. A learned potential proposes how the ions follow a strain or a field, and directions in which it slides are pinned. That can leave one cell's modulus a fifth too high. The moduli are Voigt's averages, an upper bound. Neighbours are counted within 0.4 Å of the sum of their covalent radii but not across four-membered rings, and their means are over the atoms. The mean bond length averages each kind of bond's median. The formation energy is from the elements' crystals and molecules, whose runs had their own cutoff and k-meshes, with no correction. The electrons' responses are plain r²SCAN's. The spectrum is of independent electrons on a finer mesh, with the empty bands raised by HSE06's shift. Tauc's line is fitted where α is 100,000 to 400,000 per cm. The index is at 1550 nm, from that spectrum alone. The index leaves out the defects' absorption, below the Tauc gap or under 0.25 eV in r²SCAN. A nearly gapless cell's index can be a fifth from the others'.", "check_against_measurements": {"summary": "Against measurements on chalcogenide films and glasses, this method's mean error, and its root-mean-square error in a change, were: density 3% low and 4% (32 cases, and 1 with no value); Young's modulus 14% low and 20% (32 cases); index 7% high and 11% (18 cases); dielectric constant κ 4% high and 24% (8 cases, and 2 with no value); Tauc gap 22% low and 29% (27 cases). Over amorphous materials of all sorts, they were 1% high and 2% for 50 bond lengths, and 1% high and 13% for 53 coordination numbers. Between like materials the Tauc gap did no better than predicting no change. There were too few cases to judge dielectric constant κ. No formation energy or thermal conductivity was compared.", "properties": {"density": {"bar": "met", "least_change_taken_as_resolved": "10%"}, "Young's modulus": {"bar": "missed, with an error in a change of 20%, against a bar of 13% and 44% for predicting no change", "least_change_taken_as_resolved": "22%"}, "refractive index": {"bar": "missed, with an error in a change of 11%, against a bar of 3.5% and 22% for predicting no change", "least_change_taken_as_resolved": "13%"}, "mean bond length": {"bar": "missed, with an error in a change of 2.7% among films, against a bar of 2% and 22% for predicting no change", "least_change_taken_as_resolved": "4%"}, "mean coordination number": {"bar": "missed, with an error in a change of 13% (15% among films), against a bar of 10% and 69% for predicting no change", "least_change_taken_as_resolved": "17%"}}, "failed": {"Tauc gap, between like materials": "an error in a change of 29%, against a bar of 9% and 24% for predicting no change"}}, "atoms_in_the_cell": {"Ge": 24, "Se": 40, "Te": 36}, "density_g_per_cm3": 4.785, "youngs_modulus_gpa": 16.63, "mean_coordination": 2.5, "mean_bond_length_angstrom": 2.503, "formation_energy_ev_per_atom": -0.083, "static_dielectric_constant": 13.922, "refractive_index": 3.118, "tauc_gap_ev": 1.053, "bulk_modulus_gpa": 13.53, "shear_modulus_gpa": 6.42, "electronic_dielectric_constant": 9.212, "hse06_gap_between_levels_at_gamma_ev": 0.95, "failures": [], "structure_from_the_learned_potential": {"cubic_cell_side_angstrom": 14.827, "positions_angstrom": {"Ge": [[9.689, 10.639, 7.368], [3.716, 2.812, 1.497], [5.857, 3.56, 9.582], [4.382, 8.815, 11.624], [8.653, 13.27, 8.366], [6.709, 7.831, 4.01], [2.475, 14.801, 14.474], [11.332, 5.529, 8.083], [4.726, 5.635, 3.791], [5.324, 9.771, 14.32], [2.36, 4.835, 9.331], [8.549, 4.482, 10.474], [14.202, 1.1, 12.146], [1.557, 5.477, 2.597], [9.586, 7.842, 6.054], [8.991, 1.041, 3.119], [11.868, 13.807, 3.904], [12.435, 0.89, 0.714], [8.056, 0.987, 10.564], [9.96, 9.689, 12.604], [4.948, 10.605, 2.397], [7.671, 7.989, 10.045], [14.644, 7.193, 8.551], [13.687, 3.907, 9.979]], "Se": [[4.598, 11.058, 12.453], [5.853, 7.746, 13.201], [6.86, 10.815, 0.971], [10.489, 11.931, 9.144], [13.562, 14.439, 2.373], [12.814, 14.544, 13.499], [7.961, 8.883, 7.57], [2.02, 6.697, 7.921], [11.859, 3.268, 8.563], [6.123, 6.575, 2.096], [9.048, 0.739, 8.389], [10.65, 0.816, 4.801], [5.706, 1.387, 10.447], [13.917, 6.201, 10.567], [8.993, 8.454, 3.861], [6.077, 6.253, 5.674], [8.532, 12.339, 6.161], [2.82, 4.855, 0.676], [11.438, 9.181, 6.699], [6.698, 12.845, 9.653], [0.826, 3.018, 9.019], [13.119, 3.218, 12.177], [5.087, 8.621, 9.378], [14.638, 6.735, 1.539], [9.864, 5.515, 6.182], [0.825, 3.662, 3.974], [4.397, 3.268, 3.773], [2.747, 6.899, 4.05], [8.196, 10.107, 11.117], [9.406, 2.601, 11.662], [6.394, 5.055, 11.363], [5.378, 9.752, 4.548], [4.152, 3.962, 8.028], [14.435, 9.548, 8.713], [7.813, 3.899, 8.288], [13.232, 6.313, 6.858], [3.924, 12.755, 2.571], [14.012, 0.118, 9.987], [3.594, 9.218, 1.02], [2.129, 1.056, 1.769]], "Te": [[1.32, 10.127, 6.856], [13.628, 12.516, 10.786], [5.979, 0.442, 5.625], [10.266, 6.478, 10.381], [1.924, 1.54, 12.496], [11.75, 10.643, 1.271], [1.289, 11.883, 11.875], [3.423, 10.723, 8.608], [5.5, 2.303, 14.472], [1.178, 12.541, 14.545], [1.977, 7.914, 11.988], [9.266, 7.434, 13.752], [6.861, 14.331, 3.201], [7.976, 3.386, 3.537], [13.483, 3.296, 0.673], [1.868, 12.192, 3.989], [10.046, 4.827, 2.477], [13.376, 13.044, 5.905], [13.35, 6.926, 3.736], [2.218, 0.611, 5.692], [5.059, 14.443, 14.285], [0.913, 9.996, 2.502], [9.604, 4.218, 14.68], [3.054, 14.203, 8.031], [12.286, 9.378, 11.379], [10.241, 11.815, 14.058], [10.235, 11.911, 3.238], [13.129, 3.66, 3.379], [13.415, 8.806, 13.785], [13.649, 9.788, 4.275], [8.086, 13.534, 11.78], [9.825, 0.659, 0.682], [14.374, 0.764, 6.317], [2.803, 5.307, 11.867], [11.739, 6.325, 14.292], [5.103, 12.8, 6.806]]}}, "structure_relaxed_by_dft": {"cubic_cell_side_angstrom": 14.881, "positions_angstrom": {"Ge": [[9.741, 10.703, 7.41], [3.704, 2.848, 1.534], [5.858, 3.591, 9.568], [4.382, 8.788, 11.695], [8.691, 13.361, 8.384], [6.711, 7.842, 4.038], [2.471, 14.875, 14.516], [11.383, 5.605, 8.126], [4.731, 5.612, 3.852], [5.286, 9.728, 14.433], [2.314, 4.833, 9.409], [8.558, 4.547, 10.463], [14.178, 1.096, 12.143], [1.507, 5.483, 2.72], [9.603, 7.875, 6.093], [9.14, 0.984, 3.249], [12.02, 13.771, 3.881], [12.475, 0.895, 0.71], [8.089, 1.026, 10.562], [10.009, 9.759, 12.569], [4.905, 10.649, 2.482], [7.707, 8.024, 10.088], [14.697, 7.245, 8.601], [13.7, 3.939, 10.009]], "Se": [[4.62, 11.024, 12.527], [5.779, 7.679, 13.299], [6.828, 10.775, 1.047], [10.492, 11.986, 9.217], [13.665, 14.507, 2.33], [12.781, 14.623, 13.514], [7.985, 8.957, 7.573], [2.036, 6.719, 8.02], [11.88, 3.317, 8.579], [6.099, 6.578, 2.129], [9.137, 0.771, 8.409], [10.81, 0.679, 4.905], [5.736, 1.387, 10.356], [13.94, 6.228, 10.606], [8.997, 8.49, 3.893], [6.109, 6.254, 5.714], [8.642, 12.418, 6.165], [2.784, 4.904, 0.783], [11.463, 9.192, 6.782], [6.729, 12.948, 9.668], [0.786, 3.004, 9.094], [13.133, 3.241, 12.197], [5.062, 8.625, 9.414], [14.749, 6.871, 1.641], [9.933, 5.551, 6.187], [0.688, 3.656, 4.007], [4.407, 3.256, 3.818], [2.758, 6.847, 4.197], [8.124, 10.138, 11.194], [9.397, 2.659, 11.678], [6.38, 5.081, 11.366], [5.369, 9.747, 4.613], [4.08, 3.929, 8.074], [14.567, 9.62, 8.7], [7.798, 4.006, 8.263], [13.303, 6.357, 6.89], [3.961, 12.823, 2.633], [14.039, 0.12, 9.979], [3.528, 9.274, 1.097], [2.119, 1.087, 1.767]], "Te": [[1.431, 10.048, 6.878], [13.746, 12.57, 10.82], [5.949, 0.419, 5.614], [10.288, 6.569, 10.456], [1.876, 1.42, 12.437], [11.803, 10.684, 1.132], [1.34, 11.979, 11.928], [3.549, 10.728, 8.764], [5.409, 2.429, 14.481], [1.201, 12.601, 14.604], [1.961, 7.928, 12.033], [9.347, 7.48, 13.691], [7.0, 14.344, 3.266], [8.098, 3.328, 3.561], [13.458, 3.33, 0.649], [1.752, 12.447, 3.932], [10.064, 4.865, 2.423], [13.594, 13.022, 5.851], [13.375, 7.057, 3.762], [2.302, 0.517, 5.628], [5.055, 14.608, 14.291], [0.894, 10.127, 2.492], [9.615, 4.309, 14.662], [3.117, 14.168, 8.012], [12.262, 9.435, 11.216], [10.362, 11.902, 13.978], [10.439, 11.806, 3.277], [13.038, 3.746, 3.322], [13.411, 8.864, 13.645], [13.99, 9.799, 4.562], [8.121, 13.645, 11.802], [9.908, 0.5, 0.819], [14.542, 0.694, 6.35], [2.708, 5.293, 11.951], [11.805, 6.373, 14.288], [5.226, 12.813, 6.852]]}}, "run_times": ["melt and quench on a learned NEP in LAMMPS, and an anneal on PET-MAD-S 1.6, 6 runs (100 atoms): 636 to 669 s each on 4 vCPUs (Intel Xeon).", "r²SCAN+rVV10 relaxation in VASP, 6 runs (100 atoms): 751 to 2,996 s each on 16 vCPUs (AMD EPYC).", "r²SCAN response to a field in VASP, with no result: 7,759 s on 16 vCPUs (AMD EPYC).", "r²SCAN+rVV10 elastic constants in VASP, 6 runs (100 atoms): 822 to 1,552 s each on 16 vCPUs (AMD EPYC, Intel Xeon).", "HSE06 levels in VASP, 4 runs (100 atoms): 245 to 298 s each on 16 vCPUs (AMD EPYC).", "r²SCAN optical spectrum in VASP, 4 runs (100 atoms): 511 to 913 s each on 16 vCPUs (AMD EPYC, Intel Xeon).", "r²SCAN response to a field in VASP, 3 runs (100 atoms): 1,393 to 4,172 s each on 16 vCPUs (AMD EPYC, Intel Xeon).", "r²SCAN+rVV10 force constants in VASP, 3 runs (100 atoms): 620 to 1,204 s each on 16 vCPUs (AMD EPYC, Intel Xeon)."]}